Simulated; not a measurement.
{"formula": "LaRhCuGa2", "space_group": "I-4m2", "property": "orbital make-up of the electronic states", "method": {"name": "r²SCAN, with Löwdin's projections of the states", "program": "our DFT code", "known_error": "In our tests on 61 crystals, our DFT code and VASP agreed within 0.05 eV on a centre and 1 point on a share nine times in ten, but another choice of orbitals often changes a share by 10 to 60% of itself, and typically moves a centre by 0.1 eV, or by 0.3 for an early metal's d and 0.7 for a metal's p."}, "notes": ["Our DFT code projects the states on free atoms' orbitals, made orthogonal by Löwdin's method, and our own script averages over energy, so counts and shares are approximate.", "A shell's centre is the mean energy of the middle 80% of its filled states, over all its element's atoms, and its marks are the means around their 10% and 90% points. Its count includes its share of the bonds, so a formally empty shell has one too.", "Energies are from the Fermi level, and states are counted down to −12 eV, or −17 for La 5d, Ga 4s and Ga 4p. A shell may have gaps between its marks, so its centre is a mean and needn't be a level. Weight in a distant band can pull a mark far out, and the centre too.", "Densities of states are of both spins, and are converged to about 5%, except beside narrow peaks and in dips. Those at the Fermi level are averaged over about 0.1 eV, so beside a steep edge they take in its tail.", "The rest of the states lies in shells that aren't named, such as most elements' outer s, or in no orbital, as between the atoms. Most metals' empty p shells aren't projected on, so their neighbours' counts and shares take in part of that weight.", "The d shell of La is wide enough to take in part of the neighbours' states, so its weight in the filled states and at the Fermi level can be too high.", "The f shell of La is empty in the free atom, so its count is mixed in from other states, and its weight in the filled states and at the Fermi level depends much on the projection."], "caution": "The crystal's structure or ground state is in some doubt; see the notes after the results.", "structure": {"cell": {"a": 4.328, "c": 10.013}, "sites": [["La", "2a", 0, 0, 0], ["Rh", "2c", 0, 0.5, 0.25], ["Cu", "2d", 0, 0.5, 0.75], ["Ga", "4e", 0, 0, 0.3678]], "relaxed_in": "r²SCAN", "starting_structure": "a calculated one from the Open Quantum Materials Database"}, "values": {"filled_shells": {"La 5d": {"electrons_per_atom": 2.1, "centre_eV": -2.5, "lower_mark_eV": -6.9, "upper_mark_eV": -0.2}, "La 4f": {"electrons_per_atom": 0.2, "centre_eV": -1.8, "lower_mark_eV": -4.6, "upper_mark_eV": -0.2}, "Rh 4d": {"electrons_per_atom": 8.4, "centre_eV": -2.51, "lower_mark_eV": -4.2, "upper_mark_eV": -1.0}, "Cu 3d": {"electrons_per_atom": 9.7, "centre_eV": -3.33, "lower_mark_eV": -4.0, "upper_mark_eV": -2.5}, "Ga 4s": {"electrons_per_atom": 1.2, "centre_eV": -6.87, "lower_mark_eV": -8.3, "upper_mark_eV": -2.7}, "Ga 4p": {"electrons_per_atom": 2.2, "centre_eV": -2.68, "lower_mark_eV": -5.7, "upper_mark_eV": -0.4}}, "states_at_the_fermi_level_per_eV_per_atom": 0.95, "mean_states_per_eV_per_atom_in_ranges_from_the_fermi_level": {"−1.5 to 0 eV": 0.51, "−0.3 to 0 eV": 0.64, "0 to 0.3 eV": 0.85, "0 to 1.5 eV": 0.54}, "shares_at_the_fermi_level_percent": {"Ga 4p": 35, "La 5d": 27, "Rh 4d": 22, "Cu 3d": 4, "Ga 4s": 3, "La 4f": 2, "the rest": 8}, "states_at_the_fermi_level_per_eV_per_atom_of_its_element": {"La 5d": 1.26, "La 4f": 0.11, "Rh 4d": 1.03, "Cu 3d": 0.18, "Ga 4s": 0.065, "Ga 4p": 0.83}}, "ground_state": {"method": "r²SCAN", "program": "our DFT code", "energy_above_hull_meV_per_atom": 81, "magnetic_order": "none"}, "notes_on_the_results": {"notes": ["Within 1.5 eV of the Fermi level the density of states, per eV and atom and averaged over about 0.1 eV, is highest (0.95) at the Fermi level. It stays above half of that from −0.88 to +0.68 eV. Within 1.5 eV of the Fermi level it is lowest (0.22) at −1.15 eV.", "The remaining notes are on the crystal's structure and ground state.", "Another structure of this formula, one from OQMD in space group P4/nmm, lies 79 meV per atom below the crystal."]}, "run_times": {"this_property": ["Our DFT code, r²SCAN single point with density of states (5 atoms, 9×9×9 k-mesh, 17×17×17 k-mesh for the density of states): 41 s on 4 vCPUs (AMD EPYC)."]}}